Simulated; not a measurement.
{"formula": "KIBrF", "space_group": "R3m", "property": "effective masses", "method": {"name": "r²SCAN+rVV10 without spin–orbit coupling or phonons, as the bare bands' conductivity masses, averaged over each edge's carriers at 300 K", "program": "The DFT code and BoltzTraP2 26.3.1", "known_error": "In our tests against HSE06 with spin–orbit coupling, r²SCAN's mean masses were 8% off for the electrons of 12 semiconductors and 13% off for the holes of nine, which were mostly too light."}, "notes": ["A carrier's mass is the harmonic mean over directions.", "The distance to the next band is the least at one k-point, among the states within 0.1 eV of the edge.", "Spin–orbit coupling on its heavy atoms can change the masses markedly.", "Spin–orbit coupling splits a degenerate valence top, and can make the holes' density-of-states mass lighter.", "Coordinates of k are in the reciprocal axes of the conventional cell.", "The remaining notes are on the crystal's structure and ground state.", "The gap of a halide in r²SCAN+rVV10 is typically 25 to 35% too narrow, by our tests.", "With spin–orbit coupling a gap in r²SCAN+rVV10 is usually too narrow, so it needn't be nearer the real one than the gap without."], "values": {"electron_mass_mₑ": 0.67, "electron_masses_by_direction_mₑ": {"in the ab plane": 1.3, "along c": 0.34}, "electron_density_of_states_mass_mₑ": 0.78, "effective_density_of_conduction_states_at_300_K_per_cm3": 1.7e+19, "conduction_bottom_at": "zone-boundary point k = (0, 0, 1.5)", "distance_to_the_next_conduction_band_eV": 3.32, "hole_mass_mₑ": 2.6, "hole_masses_by_direction_mₑ": {"in the ab plane": 2.0, "along c": 7.6}, "hole_density_of_states_mass_mₑ": 4.5, "effective_density_of_valence_states_at_300_K_per_cm3": 2.4e+20, "valence_top_at": "Γ", "distance_to_the_next_valence_band_eV": 0.0}, "structure": {"cell": {"a": 4.471, "c": 22.267}, "sites": [["K", "3a", 0, 0, 0], ["I", "3a", 0, 0, 0.4565], ["Br", "3a", 0, 0, 0.5739], ["F", "3a", 0, 0, 0.3566]], "relaxed_in": "r²SCAN+rVV10", "starting_structure": "a calculated one from the Open Quantum Materials Database"}, "ground_state": {"method": "r²SCAN+rVV10", "program": "dft", "energy_above_hull_meV_per_atom": 59, "magnetic_order": "none"}, "notes_on_the_results": {"notes": ["Two bands meet at the valence top, to within 5 meV."]}, "run_times": {"this_property": ["r²SCAN+rVV10 single point with band energies, 4 runs (4 atoms, 75 k-points): from 9 s (bands at 58 k-points) to 27 s (bands at 209 k-points) on 4 vCPUs, summing to 58 s.", "r²SCAN+rVV10 single point with band energies, 2 runs (4 atoms, 75 k-points, bands at 320 k-points): 6 to 8 s each on 16 vCPUs.", "BoltzTraP2, band interpolation and Boltzmann transport (4 atoms, 3 bands, 502 irreducible k-points): 26 s on 4 vCPUs (AMD EPYC).", "Together these used 9.3 vCPU-minutes."]}}